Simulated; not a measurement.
{"formula": "LiIn(IO3)4", "space_group": "P-1", "property": "large polarons", "method": {"name": "r²SCAN+rVV10, by Fröhlich's model and Feynman's solution of it, from the band masses, the Born charges and the vibrations at Γ, with the response to a field in r²SCAN", "program": "dft", "known_error": "In our tests on six simple semiconductors and halides, the electrons' coupling lay within 20% of the value that follows from measurements in five (listed by Devreese, arXiv:cond-mat/0004497) and was half of it in CuCl (whose measured phonon we took from memory), and holes, edges of d or f bands and compounds of Pb, Bi or Po weren't tested."}, "notes": ["Spin–orbit coupling is left out. Where an edge is made of the levels of In or I, other than s levels, it can change that carrier's mass severalfold, and the other values change with the mass.", "Masses are in electron masses, at the polar phonons' energy from each band edge, and α is the Fröhlich coupling. The model leaves out short-range forces, which can trap a carrier whatever its α.", "Here k is in the reciprocal vectors of the cell that is given.", "The remaining notes are on the crystal's structure and ground state.", "The gap in r²SCAN+rVV10 is typically 20 to 30% too narrow, by our tests."], "structure": {"cell": {"a": 4.829, "b": 6.463, "c": 8.531, "alpha": 85.91, "beta": 89.75, "gamma": 88.94}, "sites": [["Li", "1a", 0, 0, 0], ["In", "1c", 0, 0.5, 0], ["I", "2i", 0.013, 0.7988, 0.6577], ["I", "2i", 0.4913, 0.7227, 0.2625], ["O", "2i", 0.1436, 0.7661, 0.8626], ["O", "2i", 0.2097, 0.0327, 0.6043], ["O", "2i", 0.2441, 0.6144, 0.5727], ["O", "2i", 0.2536, 0.2665, 0.8962], ["O", "2i", 0.2827, 0.5123, 0.1913], ["O", "2i", 0.2788, 0.9384, 0.1878]], "relaxed_in": "r²SCAN+rVV10", "starting_structure": "a calculated one from the Materials Project"}, "values": {"electron_frohlich_coupling": 3.09, "electron_polaron_binding_meV": 160, "electron_polaron_mass_m_e": 2.4, "hole_frohlich_coupling": 6.0, "hole_polaron_binding_meV": null, "hole_polaron_mass_m_e": null, "mean_longitudinal_polar_phonon_meV": 50}, "ground_state": {"method": "r²SCAN+rVV10", "program": "dft", "energy_above_hull_meV_per_atom": 0, "magnetic_order": "none"}, "notes_on_the_results": {"notes": ["ε∞ is 3.93 and ε₀ is 11.1, and 1/ε∞ − 1/ε₀, as a mean over directions, is 0.164. The longitudinal polar modes that screen most lie between 20 and 103 meV. One mean stands for them only roughly.", "Electrons, at a point near k = (0.42, 0.4, −0.12): the conductivity mass is 1.2, and α uses ⟨√m⟩² = 1.2. Summed over the polar modes, α is 3.09, and with a mean phonon of 50 meV the length √(ħ/2mω) is 8.2 Å. The polaron is bound by 160 meV, and its mass is 2.4.", "Holes, at the zone-boundary point k = (0.5, 0.5, 0): the conductivity mass is 4.5, and α uses ⟨√m⟩² = 4.3. Summed over the polar modes, α is 6.00, and with a mean phonon of 49 meV the length √(ħ/2mω) is 4.2 Å. The polaron is bound by 332 meV, and its mass is 43. With the band's anisotropy, the coupling adds to the polaron's mass, to first order, as α = 7.43 would in a round band. By direction and band, the masses run from about 1.6 to 15 or more, so one mass stands for them only roughly. The polaron's binding and mass count as no value, since so strongly coupled a carrier may well trap itself and hop, which a large polaron's model doesn't describe.", "Each band within 0.12 eV of an edge is calculated out to 0.4 Å⁻¹ from it, and interpolated smoothly between the calculated directions. The conductivity mass is from the carriers' mean squared speed in those bands, by Boltzmann's weights. Their kT is set to two fifths of the phonons' energy, so that a parabolic band's current would be carried at that energy.", "For the coupling and the range of masses, a band is taken as a parabola in each direction, which understates α and the polaron's mass where it flattens further out. Where it doesn't reach the phonons' energy, the parabola is fitted where it comes nearest to that, and is rough. In the coupling, a split-off band counts by its Boltzmann factor at 300 K, or is left out if it's over 0.04 eV away and flat in some direction. A polaron's mass is the conductivity mass times the factor that Feynman's whole solution gives for the ellipsoid that best fits its band."]}, "run_times": {"this_property": ["r²SCAN+rVV10 finite-difference Γ-point phonons with their ground state (18 atoms, 36 k-points): 2.7 min on 16 vCPUs (AMD EPYC).", "r²SCAN DFPT permittivity and Born charges with their ground state (18 atoms, 36 k-points, further k-points of its own for the field's response): 17 s on 16 vCPUs (AMD EPYC).", "r²SCAN+rVV10 single point with band energies, 5 runs (18 atoms, 36 k-points): from 7 s (bands at 23 k-points) to 20 s (bands at 393 k-points) on 16 vCPUs (AMD EPYC), summing to 53 s.", "r²SCAN+rVV10 single point with band energies (18 atoms, 36 k-points, bands at 1 k-point): 12 s on 4 vCPUs (AMD EPYC).", "Together these used 63 vCPU-minutes."]}}